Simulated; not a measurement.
{"formula": "PtS2", "space_group": "R-3m", "property": "Seebeck coefficient against doping and temperature", "of": {"carriers": "holes"}, "method": {"name": "Boltzmann equation at a constant relaxation time, on r²SCAN's bands with spin–orbit coupling and without rVV10", "program": "The DFT code and BoltzTraP2 26.3.1", "known_error": "In our only tests with gaps over 1 eV in r²SCAN, on three oxides and TiCoSb, whose gaps reach 2.2 eV, it fell short of all 14 measured coefficients, typically by a third. Our checks add no k-points between the lines that a note describes, so a value can occasionally be off by several times what they show, above all where many bands cross near an edge, as in a supercell."}, "notes": ["Each mass is that of one parabolic band with as many holes and the same conductivity or Seebeck coefficient. Those are of the holes alone, and count the undoped crystal's own among them.", "The values without an axis are for grains of all orientations side by side.", "While one sign of carrier conducts, the coefficient depends on how the relaxation time changes with energy, and not on its length. The second set of values has scattering in proportion to the density of states, which in doped crystals missed measurements by more, nearly always falling short, and sometimes had the wrong sign.", "Doping only moves the Fermi level in the static crystal's bands, which is crude at 10²¹ per cm³. Phonon drag and polarons are left out, and whether the crystal can be so doped or so heated isn't calculated."], "caution": "Some of these results are doubtful; see the notes after them.", "structure": {"cell": {"a": 3.54, "c": 31.952}, "sites": [["Pt", "6c", 0, 0, 0.0805], ["S", "6c", 0, 0, 0.214], ["S", "6c", 0, 0, 0.3754]], "relaxed_in": "r²SCAN+rVV10", "starting_structure": "a calculated one from the Open Quantum Materials Database"}, "values": {"net_doping_per_cm3": [1e+18, 1e+19, 1e+20, 1e+21], "seebeck_coefficient_microvolt_per_K": {"300 K": [692, 493, 295, 93], "600 K": [732, 537, 338, 136], "900 K": [-104, 512, 370, 173]}, "seebeck_coefficient_with_scattering_by_density_of_states_microvolt_per_K": {"300 K": [710, 512, 317, 127], "600 K": [755, 562, 363, 155], "900 K": [-48, 525, 378, 170]}, "seebeck_coefficient_by_axis_microvolt_per_K": {"a": {"300 K": [692, 494, 295, 92], "600 K": [732, 537, 338, 136], "900 K": [-37, 522, 371, 174]}, "c": {"300 K": [690, 491, 293, 96], "600 K": [729, 538, 340, 138], "900 K": [-333, 460, 367, 167]}}, "conductivity_over_relaxation_time_1e18_per_ohm_m_s": {"300 K": [0.02, 0.2, 1.9, 17], "600 K": [0.018, 0.17, 1.7, 16], "900 K": [0.067, 0.17, 1.7, 16]}, "conductivity_over_relaxation_time_by_axis_1e18_per_ohm_m_s": {"a": {"300 K": [0.025, 0.25, 2.5, 22], "600 K": [0.022, 0.22, 2.2, 21], "900 K": [0.077, 0.22, 2.1, 20]}, "c": {"300 K": [0.0087, 0.087, 0.85, 7.7], "600 K": [0.0078, 0.078, 0.78, 7.4], "900 K": [0.045, 0.081, 0.74, 7.1]}}, "undoped_seebeck_coefficient_microvolt_per_K": {"600 K": -487, "900 K": -341}, "undoped_seebeck_coefficient_with_scattering_by_density_of_states_microvolt_per_K": {"600 K": -545, "900 K": -280}, "undoped_seebeck_coefficient_by_axis_microvolt_per_K": {"a": {"600 K": -407, "900 K": -286}, "c": {"600 K": -717, "900 K": -503}}, "undoped_conductivity_over_relaxation_time_1e18_per_ohm_m_s": {"600 K": 0.0017, "900 K": 0.074}, "undoped_conductivity_over_relaxation_time_by_axis_1e18_per_ohm_m_s": {"a": {"600 K": 0.0019, "900 K": 0.084}, "c": {"600 K": 0.0014, "900 K": 0.056}}, "undoped_carriers_of_each_sign_per_cm3": {"600 K": 2.6e+16, "900 K": 1.2e+18}, "fermi_level_below_the_valence_band_top_eV": {"300 K": [-0.15, -0.09, -0.03, 0.05], "600 K": [-0.35, -0.23, -0.11, 0.04], "900 K": [-0.5, -0.37, -0.19, 0.02]}, "conductivity_mass_in_electron_masses": {"300 K": [1.4, 1.4, 1.5, 1.6], "600 K": [1.6, 1.6, 1.6, 1.7], "900 K": [1.7, 1.7, 1.7, 1.8]}, "seebeck_mass_in_electron_masses": {"300 K": [4.7, 4.6, 4.5, 3.3], "600 K": [3.3, 3.3, 3.2, 2.7], "900 K": [2.8, 2.8, 2.8, 2.5]}, "highest_power_factor_over_relaxation_time_1e10_W_per_m_K2_s": {"300 K": 23, "600 K": 33, "900 K": 48}, "doping_at_that_power_factor_per_cm3": {"300 K": 4e+20, "600 K": 6e+20, "900 K": 1e+21}, "seebeck_coefficient_at_that_power_factor_microvolt_per_K": {"300 K": 181, "600 K": 184, "900 K": 173}, "gap_of_these_bands_eV": 1.03}, "ground_state": {"method": "r²SCAN+rVV10", "program": "dft", "energy_above_hull_meV_per_atom": 0, "magnetic_order": "none"}, "notes_on_the_results": {"notes": ["The undoped crystal's own electrons and holes change the coefficient by 10 μV/K or more up to 10¹⁹ per cm³ at 900 K, and the second set's often at heavier doping and lower temperature too. Those values, of which some even have their sign reversed, hang on the gap, and on giving electrons and holes the same relaxation time. r²SCAN usually makes a gap too narrow. HSE06 gives these bands a gap of 1.55 eV.", "The bands have a gap of 1.03 eV, against a gap of 0.99 eV without spin–orbit coupling.", "Within 0.3 eV of their top, the valence bands have maxima at a point near k = (0.14, 0, 1.07) (6 valleys) and at a point near k = (0.15, 0, 0.7) (one valley, 0.29 eV lower). Here k is in the reciprocal axes of the conventional cell. Valleys with a barrier of under 15 meV between them count as one. Where two bands cross, the interpolation can make the crossing look like a valley.", "The sums count the calculated bands' states within 1.2 eV of the band edges, with BoltzTraP2's limit on the Fermi function's argument (fd._FD_XMAX) set to 60. For the second set, our script finds the mean squared velocity at each energy in bins of 0.005 meV, on up to eight randomly shifted k-meshes.", "BoltzTraP2 interpolated the bands from 1,169 k-points that symmetry leaves distinct, and misses further points near the edges by about 1 meV. The crystal's lattice planes lie up to 10.7 Å apart, so each k-point near a band edge was put on a line of 12 across the zone, at right angles to those planes. As a check, the sums were repeated with lines of half as many, and with a Fourier series that is smoother from one line to the next, each time with other random shifts. That changes the given tables of Seebeck coefficients and conductivities by 1% or less, with a coefficient's size taken as at least 86 μV/K and at most 500.", "The undoped values hang on the gap, and the coefficient above all on the assumption that electrons and holes have the same relaxation time. At 600 K they hold only for a perfect crystal, since a real one's defects can outnumber so few carriers. At 300 K so few carriers cross the gap that they aren't given.", "The highest power factor is sought among the dopings of 10¹⁷ to 10²¹ per cm³ that give the coefficient the carriers' own sign, and leave the Fermi level within 0.5 eV of the gap. At 900 K it is still rising at one of those limits.", "The remaining notes are on the crystal's structure and ground state.", "At its size, the gap in r²SCAN+rVV10 is typically 20 to 40% too narrow, by our tests, and can be under half the real one."]}, "run_times": {"this_property": ["r²SCAN single point, 2 runs (6 atoms): 7 s (100 k-points) and 7 s (432 k-points) on 4 vCPUs (AMD EPYC).", "r²SCAN single point with band energies, 4 runs (6 atoms, 100 k-points): from 5 s (bands at 15 k-points) to 7 s (bands at 26 k-points) on 4 vCPUs (AMD EPYC), summing to 25 s.", "r²SCAN+SOC single point with band energies, 3 runs (6 atoms, 100 k-points): from 7 s (bands at 49 k-points) to 27 s (bands at 262 k-points) on 16 vCPUs (Intel Xeon), summing to 57 s.", "r²SCAN+SOC single point with band energies, 3 runs (6 atoms, 100 k-points, bands at 217 k-points): 28 to 83 s each on 4 vCPUs (Intel Xeon), summing to 3.1 min.", "BoltzTraP2, band interpolation and Boltzmann transport, 3 runs (6 atoms, 10 bands): from 17 s (961 irreducible k-points) to 22 s (1,169 irreducible k-points) on 4 vCPUs (AMD EPYC), summing to 60 s.", "BoltzTraP2, band interpolation and search for valleys (6 atoms, 10 bands, 524 irreducible k-points): 4 s on 4 vCPUs (AMD EPYC).", "Together these used 35 vCPU-minutes."]}}